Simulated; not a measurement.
{"material": "amorphous Si₂₈Se₇₂", "family": "selector and phase-change alloys", "design": {"base": "Se", "second": "Si", "second_percent": 28, "third": null, "third_percent": 0, "fourth": null, "fourth_percent": 0}, "nominal_atomic_percent": {"Se": 72.0, "Si": 28.0}, "method": "One cell of this glass, which learned potentials quenched from the melt and DFT then relaxed. One cell's values scatter about the glass's. The melts were cooled under a load, which was chosen to bring six trial glasses near their measured densities. So fast a quench leaves more disorder than a real glass has, and the composition may really crystallise or unmix. VASP then calculated the cells in r²SCAN+rVV10 at one k-point, without spin. A cell counts as relaxed if no force is over 0.15 eV/Å. A learned potential proposes how the ions follow a strain or a field, and directions in which it slides are pinned. That can leave one cell's modulus a fifth too high. The moduli are Voigt's averages, an upper bound. Neighbours are counted within 0.4 Å of the sum of their covalent radii but not across four-membered rings, and their means are over the atoms. The mean bond length averages each kind of bond's median. The formation energy is from the elements' crystals and molecules, whose runs had their own cutoff and k-meshes, with no correction. The electrons' responses are plain r²SCAN's. The spectrum is of independent electrons on a finer mesh, with the empty bands raised by HSE06's shift. Tauc's line is fitted where α is 100,000 to 400,000 per cm. The index is at 1550 nm, from that spectrum alone. The index leaves out the defects' absorption, below the Tauc gap or under 0.25 eV in r²SCAN. A nearly gapless cell's index can be a fifth from the others'.", "check_against_measurements": {"summary": "Against measurements on chalcogenide films and glasses, this method's mean error, and its root-mean-square error in a change, were: density 3% low and 4% (32 cases, and 1 with no value); Young's modulus 14% low and 20% (32 cases); index 7% high and 11% (18 cases); dielectric constant κ 4% high and 24% (8 cases, and 2 with no value); Tauc gap 22% low and 29% (27 cases). Over amorphous materials of all sorts, they were 1% high and 2% for 50 bond lengths, and 1% high and 13% for 53 coordination numbers. Between like materials the Tauc gap did no better than predicting no change. There were too few cases to judge dielectric constant κ. No formation energy or thermal conductivity was compared.", "properties": {"density": {"bar": "met", "least_change_taken_as_resolved": "10%"}, "Young's modulus": {"bar": "missed, with an error in a change of 20%, against a bar of 13% and 44% for predicting no change", "least_change_taken_as_resolved": "22%"}, "refractive index": {"bar": "missed, with an error in a change of 11%, against a bar of 3.5% and 22% for predicting no change", "least_change_taken_as_resolved": "13%"}, "mean bond length": {"bar": "missed, with an error in a change of 2.7% among films, against a bar of 2% and 22% for predicting no change", "least_change_taken_as_resolved": "4%"}, "mean coordination number": {"bar": "missed, with an error in a change of 13% (15% among films), against a bar of 10% and 69% for predicting no change", "least_change_taken_as_resolved": "17%"}}, "failed": {"Tauc gap, between like materials": "an error in a change of 29%, against a bar of 9% and 24% for predicting no change"}}, "atoms_in_the_cell": {"Se": 72, "Si": 28}, "density_g_per_cm3": 3.64, "youngs_modulus_gpa": 15.841, "mean_coordination": 2.58, "mean_bond_length_angstrom": 2.303, "formation_energy_ev_per_atom": -0.332, "bulk_modulus_gpa": 13.205, "shear_modulus_gpa": 6.092, "failures": [], "structure_from_the_learned_potential": {"cubic_cell_side_angstrom": 14.282, "positions_angstrom": {"Se": [[9.739, 12.507, 1.9], [8.009, 1.452, 4.999], [3.959, 8.278, 11.597], [1.571, 10.358, 4.959], [1.813, 4.487, 11.079], [13.022, 6.812, 0.743], [5.492, 4.389, 10.987], [14.157, 9.269, 10.004], [1.369, 13.516, 2.136], [12.734, 12.851, 13.807], [9.879, 12.701, 5.418], [12.331, 4.111, 3.413], [12.557, 7.623, 4.936], [7.715, 8.902, 10.98], [3.411, 4.4, 7.651], [8.615, 5.022, 12.662], [1.828, 12.683, 12.977], [5.166, 7.529, 4.175], [2.137, 11.611, 8.413], [5.349, 3.983, 4.592], [0.712, 13.873, 5.802], [3.865, 1.333, 9.489], [5.318, 8.348, 0.635], [9.554, 6.214, 1.682], [5.331, 10.503, 8.818], [7.93, 12.953, 9.218], [10.607, 0.38, 11.497], [3.71, 5.638, 13.873], [6.535, 12.576, 3.293], [5.069, 1.102, 2.25], [8.756, 0.841, 1.525], [9.402, 9.514, 3.517], [1.282, 6.246, 3.495], [10.845, 11.091, 10.203], [7.335, 6.804, 4.949], [9.769, 8.676, 7.215], [4.039, 4.57, 1.655], [3.866, 10.909, 5.353], [10.634, 9.49, 0.047], [6.002, 6.902, 8.598], [10.129, 3.438, 9.598], [12.925, 11.404, 3.63], [4.395, 0.886, 5.974], [5.151, 10.282, 13.519], [2.447, 6.709, 10.343], [8.268, 9.118, 0.372], [7.102, 1.338, 11.742], [8.321, 12.261, 12.908], [7.123, 10.603, 5.892], [14.11, 1.639, 12.235], [7.69, 3.144, 1.24], [9.975, 5.068, 6.157], [10.48, 6.416, 12.253], [11.12, 0.134, 8.038], [4.893, 12.92, 11.512], [12.33, 0.579, 3.414], [0.185, 4.573, 6.383], [6.91, 3.049, 8.004], [0.445, 10.024, 1.108], [3.611, 1.873, 13.194], [11.402, 3.248, 0.065], [13.691, 8.401, 12.138], [13.675, 2.237, 9.965], [12.178, 6.389, 8.589], [2.61, 7.983, 7.166], [5.281, 9.366, 2.841], [1.274, 8.956, 13.497], [0.592, 3.722, 0.625], [1.917, 2.482, 3.811], [13.948, 13.226, 9.961], [12.854, 2.969, 7.019], [12.939, 11.001, 7.232]], "Si": [[8.364, 8.804, 5.409], [11.148, 6.976, 6.634], [11.164, 12.917, 3.563], [7.128, 0.476, 3.09], [14.042, 13.391, 3.753], [7.128, 13.382, 11.308], [6.166, 2.334, 5.969], [7.388, 10.188, 12.87], [1.884, 4.296, 2.408], [4.144, 2.121, 4.067], [14.171, 13.616, 12.203], [0.459, 12.24, 0.463], [4.871, 0.933, 11.515], [11.464, 1.597, 9.77], [9.385, 4.329, 0.406], [13.606, 5.615, 4.525], [3.791, 6.481, 8.397], [11.279, 4.417, 7.916], [10.86, 7.221, 0.104], [5.666, 8.628, 10.047], [8.438, 11.53, 4.083], [4.892, 3.306, 9.054], [10.15, 13.234, 9.741], [3.679, 3.962, 12.314], [12.837, 4.578, 1.236], [3.551, 10.097, 7.466], [13.013, 11.194, 9.536], [0.738, 11.73, 6.613]]}}, "structure_relaxed_by_dft": {"cubic_cell_side_angstrom": 14.347, "positions_angstrom": {"Se": [[9.875, 12.64, 1.694], [8.058, 1.492, 5.048], [4.064, 8.296, 11.746], [1.562, 10.385, 4.997], [1.798, 4.587, 11.183], [13.128, 6.781, 0.689], [5.518, 4.429, 11.032], [14.143, 9.286, 10.007], [1.308, 13.586, 2.098], [12.745, 13.007, 13.824], [9.944, 12.852, 5.397], [12.403, 4.103, 3.409], [12.723, 7.606, 4.973], [7.8, 9.05, 10.918], [3.407, 4.483, 7.708], [8.672, 5.05, 12.761], [1.789, 12.741, 13.025], [5.293, 7.504, 4.162], [2.105, 11.709, 8.425], [5.339, 3.989, 4.614], [0.725, 13.939, 5.766], [3.902, 1.379, 9.518], [5.414, 8.308, 0.648], [9.635, 6.257, 1.713], [5.223, 10.592, 8.953], [7.941, 12.999, 9.295], [10.639, 0.4, 11.544], [3.787, 5.664, 13.958], [6.641, 12.608, 3.397], [5.147, 1.045, 2.305], [8.861, 0.749, 1.553], [9.344, 9.672, 3.567], [1.328, 6.18, 3.497], [10.877, 11.16, 10.211], [7.463, 6.824, 4.986], [9.947, 8.695, 7.238], [4.06, 4.514, 1.631], [3.856, 10.93, 5.387], [10.776, 9.532, 0.133], [6.008, 6.994, 8.654], [10.157, 3.462, 9.617], [12.94, 11.466, 3.603], [4.437, 0.903, 6.04], [5.257, 10.176, 13.531], [2.455, 6.765, 10.43], [8.413, 9.2, 0.338], [7.123, 1.373, 11.793], [8.295, 12.366, 13.004], [7.192, 10.563, 6.192], [14.15, 1.671, 12.231], [7.719, 3.152, 1.269], [10.059, 5.102, 6.168], [10.513, 6.47, 12.344], [11.104, 0.151, 8.073], [4.882, 13.035, 11.565], [12.35, 0.584, 3.45], [0.175, 4.484, 6.397], [6.921, 3.131, 8.028], [0.279, 10.086, 1.03], [3.611, 1.918, 13.236], [11.425, 3.268, 0.087], [13.747, 8.388, 12.148], [13.717, 2.252, 9.965], [12.311, 6.347, 8.611], [2.549, 8.039, 7.254], [5.245, 9.35, 2.843], [1.222, 9.056, 13.495], [0.589, 3.656, 0.627], [1.955, 2.406, 3.79], [13.966, 13.294, 9.99], [12.856, 2.924, 6.973], [12.979, 11.104, 7.25]], "Si": [[8.47, 8.824, 5.492], [11.295, 6.97, 6.653], [11.164, 12.98, 3.462], [7.231, 0.456, 3.147], [14.062, 13.453, 3.736], [7.129, 13.471, 11.371], [6.194, 2.372, 5.999], [7.52, 10.226, 12.873], [1.901, 4.232, 2.393], [4.184, 2.086, 4.093], [14.214, 13.699, 12.221], [0.379, 12.319, 0.426], [4.887, 0.983, 11.559], [11.489, 1.619, 9.803], [9.399, 4.346, 0.46], [13.712, 5.568, 4.532], [3.792, 6.563, 8.465], [11.34, 4.412, 7.933], [10.944, 7.236, 0.132], [5.694, 8.713, 10.12], [8.359, 11.544, 4.448], [4.903, 3.369, 9.085], [10.17, 13.313, 9.792], [3.698, 4.008, 12.361], [12.904, 4.565, 1.227], [3.496, 10.155, 7.517], [13.055, 11.25, 9.566], [0.718, 11.813, 6.611]]}}, "run_times": ["melt and quench on a learned NEP in LAMMPS, and an anneal on PET-MAD-S 1.6, 6 runs (100 atoms): 852 to 1,388 s each on 4 vCPUs (AMD EPYC).", "r²SCAN+rVV10 relaxation in VASP, 6 runs (100 atoms): 338 to 1,317 s each on 16 vCPUs (AMD EPYC, Intel Xeon).", "r²SCAN response to a field in VASP, 4 runs (100 atoms): 1,826 to 3,487 s each on 16 vCPUs (AMD EPYC).", "r²SCAN+rVV10 force constants in VASP, 4 runs (100 atoms): 568 to 678 s each on 16 vCPUs (AMD EPYC).", "r²SCAN+rVV10 elastic constants in VASP, 6 runs (100 atoms): 761 to 1,669 s each on 16 vCPUs (AMD EPYC).", "HSE06 levels in VASP, 4 runs (100 atoms): 177 to 653 s each on 16 vCPUs (AMD EPYC).", "r²SCAN optical spectrum in VASP, 4 runs (100 atoms): 422 to 841 s each on 16 vCPUs (AMD EPYC, Intel Xeon)."]}